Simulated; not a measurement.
{"formula": "V4MoMn", "space_group": "P4/mmm", "property": "magnetic ordering temperature, exchange couplings and magnons", "method": {"name": "r²SCAN linear response, with a classical Monte Carlo", "program": "The DFT code and UppASD 6.0.2"}, "notes": ["The spins are turned slightly, with all the electrons free to relax, and the energy is mapped on E = −Σ J e·e over pairs of unit vectors, so a positive J favours parallel spins.", "The Curie–Weiss temperature is much rougher than an ordering temperature, and can have the wrong sign where couplings compete.", "A coupling's neighbours are the number of such pairs that an atom of its first site has, on average.", "An element's sites are numbered as they come in the structure.", "The remaining notes are on the crystal's structure and ground state.", "r²SCAN can give a metal moments that are too large, or that the real one lacks, and can choose the wrong order."], "caution": "Some of these results are doubtful; see the notes after them.", "values": {"neel_temperature_K": 877, "mean_field_temperature_K": 1640, "curie_weiss_temperature_K": -3150, "model_keeps_the_order": true, "magnon_bandwidth_meV": 601, "fastest_magnon_speed_km_per_s": 72, "mean_spins_with_what_they_induce_μB": {"V1": 1.27, "V2": 0.34, "Mn": 2.01}, "chief_couplings": [{"pair": "V1–Mn", "distance_Å": 2.56, "neighbours": 4, "spins": "opposed", "J_meV": -95.5}, {"pair": "V1–Mn", "distance_Å": 4.94, "neighbours": 8, "spins": "opposed", "J_meV": -7.0}, {"pair": "V1–V2", "distance_Å": 2.6, "neighbours": 4, "spins": "opposed", "J_meV": -13.6}, {"pair": "V1–V2", "distance_Å": 5.06, "neighbours": 4, "spins": "parallel", "J_meV": 2.7}, {"pair": "V1–V1", "distance_Å": 2.9, "neighbours": 1, "spins": "parallel", "J_meV": -14.8}, {"pair": "V1–V1", "distance_Å": 2.99, "neighbours": 4, "spins": "parallel", "J_meV": -28.5}, {"pair": "V1–V1", "distance_Å": 4.17, "neighbours": 4, "spins": "parallel", "J_meV": -5.1}, {"pair": "V2–Mn", "distance_Å": 2.98, "neighbours": 1, "spins": "parallel", "J_meV": -3.7}, {"pair": "V2–V2", "distance_Å": 2.99, "neighbours": 4, "spins": "parallel", "J_meV": -1.0}, {"pair": "Mn–Mn", "distance_Å": 2.99, "neighbours": 4, "spins": "parallel", "J_meV": -26.2}, {"pair": "Mn–Mn", "distance_Å": 4.22, "neighbours": 4, "spins": "parallel", "J_meV": -24.7}]}, "structure": {"cell": {"a": 2.986, "c": 9.028}, "sites": [["V", "2g", 0, 0, 0.3391], ["V", "2h", 0.5, 0.5, 0.1701], ["Mo", "1a", 0, 0, 0], ["Mn", "1d", 0.5, 0.5, 0.5]], "relaxed_in": "r²SCAN", "starting_structure": "a calculated one from the Open Quantum Materials Database"}, "ground_state": {"method": "r²SCAN", "program": "dft", "energy_above_hull_meV_per_atom": 28, "magnetic_order": "antiferromagnetic", "kind_of_order_is_decided_in_this_method": null}, "notes_on_the_results": {"notes": ["In this calculation it is a metal.", "All of one atom's couplings add up to: V1 +302, V2 +35.9, Mn +624 meV. In such a sum each counts as positive where it favours this order. The model fades them out between 12 and 24 Å, and each sum is of the faded ones, though the chief couplings are given whole. In the model, parallel spins lie 388 meV per spin above this order, with the structure held.", "In the model this order is stable against every small turn, so no spiral, canting or other order lies lower.", "Near its ordering temperature its more weakly coupled spins have lost most of their order, which loosens the ties among the rest. So that temperature is from a second Monte Carlo, on a larger sample that is shaped for the stiffness left there. It is only an estimate, and may be the temperature at which the order spreads across one of that sample's layers. Couplings that oppose this order cancel 43% of those that favour it. The Monte Carlo's figure is sensitive to errors in that share.", "The magnons are from linear spin-wave theory without anisotropy. The long waves' speed in the slowest direction couldn't be settled. The higher magnons would be broadened by the electrons' spin flips.", "The response is on a k-mesh of 867 points, with a smearing of 0.1 eV.", "A metal's distant couplings converge slowly. In our test on 142 metals of up to 16 atoms, by the force theorem, a k-mesh 1.5 times as fine, with the couplings faded out by 36 Å, changed the mean-field temperature by a median 1%. It changed those stiffnesses and magnon speeds that we would give as values by a median 3%, and one in ten by over 14%, and it reversed the order's stability against small turns in 9 of the metals.", "The remaining notes are on the crystal's structure and ground state.", "Whether the kind of order is decided isn't given, since it didn't pass our checks."]}, "run_times": {"this_property": ["r²SCAN single point (12 atoms, 98 k-points, spin-polarised, light settings): 14 s on 4 vCPUs (AMD EPYC).", "r²SCAN single point with exchange couplings (12 atoms, 867 k-points, spin-polarised): 37 min on 8 vCPUs (Intel Xeon).", "UppASD, classical Heisenberg Monte Carlo temperature scan with the model's ground state and spin waves (10 spins and 17,856 couplings per cell, supercells of some thousands of spins): 30 min on 4 vCPUs (AMD EPYC).", "UppASD, classical Heisenberg Monte Carlo temperature scan on a larger sample (a supercell of some tens of thousands of spins): 52 min on 16 vCPUs (AMD EPYC).", "Together these used 21 vCPU-hours."]}}